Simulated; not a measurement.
{"formula": "Nb4As3", "space_group": "Cmcm", "property": "Bader charges", "method": {"name": "r²SCAN, with Bader's analysis of the density", "program": "our DFT code", "known_error": "In our tests on over 100 crystals, our DFT code's and VASP's mean charges of an element differed by 0.01 e in the median, and by about 0.3 e at most, in perchlorates, where our DFT code's match a calculation with all the electrons."}, "notes": ["Sites are numbered by element in the order of the structure's list, and are given only where an element's atoms differ by 0.05 e or more.", "A Bader charge is not an oxidation state: in a salt it's usually smaller, and in an alloy it also counts how the atoms share the space.", "Our own script averages the atoms' charges, and gives any maximum of the density on a bond between two like atoms of a non-metal or metalloid to those atoms.", "Electrons between the atoms, as in an electride, count as an atom's unless the density has a maximum there."], "caution": "The crystal's structure or ground state is in some doubt; see the notes after the results.", "values": {"mean_charges_e": {"Nb": 0.98, "As": -1.31}, "charges_of_unlike_sites_e": {"Nb1": 0.64, "Nb2": 1.12, "Nb3": 1.15, "Nb4": 0.93, "Nb5": 0.96, "As1": -1.15, "As2": -1.15, "As3": -1.33, "As4": -1.44}, "mean_basin_volumes_Å3": {"Nb": 15.2, "As": 20.6}}, "structure": {"cell": {"a": 3.545, "b": 14.741, "c": 18.763}, "sites": [["Nb", "4a", 0, 0, 0], ["Nb", "4c", 0, 0.0568, 0.25], ["Nb", "8f", 0, 0.2636, 0.1595], ["Nb", "8f", 0, 0.3283, 0.5263], ["Nb", "8f", 0, 0.4686, 0.1191], ["As", "4c", 0, 0.4166, 0.25], ["As", "4c", 0, 0.6958, 0.25], ["As", "8f", 0, 0.1001, 0.1169], ["As", "8f", 0, 0.1553, 0.5785]], "relaxed_in": "r²SCAN", "starting_structure": "a measured one from the Crystallography Open Database"}, "ground_state": {"method": "r²SCAN", "program": "our DFT code", "energy_above_hull_meV_per_atom": 24, "magnetic_order": "none"}, "notes_on_the_results": {"notes": ["The remaining notes are on the crystal's structure and ground state.", "Learned potentials relaxed some other structures of this formula and put them higher, and DFT didn't calculate them, so one may still be lower."]}, "run_times": {"this_property": ["Our DFT code, r²SCAN single point with Bader charges (28 atoms, 216 k-points): 52 s on 16 vCPUs (AMD EPYC)."]}}